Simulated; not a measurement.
{"series": "A molecule breaks one of a surface atom's bonds (the etchant: H₂O; the proton's relay: none; the surface: amorphous Si₃N₄ with 4.3 NH₂ and 4.3 NH per nm²; the site: 2; the atom's end groups: F; the atom's bonds to the solid: 3; the kind of bond: one to the solid)", "what_changes": "the bond", "about": "These values are gathered from the members' own records, and the series may have further members that aren't given here. A pair of members is compared in the methods that have both. The methods disagree on it if two put it in opposite orders, each by more than any stated margin, and it's otherwise too close to tell if one is within that margin. Signs are counted likewise. A percentage is null where the mean size is within the margin. Agreement between methods doesn't show that they're right.", "quantities": [{"quantity": "the barrier from the lowest earlier minimum on the surface to the saddle, in eV", "methods_and_checks": ["Plane-wave PAW DFT on slabs in VASP 6.6.1, with no zero-point terms. A learned potential proposed the structures, r²SCAN+rVV10 converged them, and any other method is a single point on those. Where 17 saddles from the same search were set against experiments, mostly for small molecules on silicon and metals, r²SCAN+rVV10's energy from the gas was off by 0.38 eV on average (70% of their mean size), and too low in 16. Against seven measured activation energies of eliminations from silanes, halodisilanes and germanes in the gas, r²SCAN+rVV10 with zero-point terms was off by 0.18 eV on average (8%), and missed our mark on the changes between like reactions (0.28 eV off, or about 100% of their mean size). On those molecules ωB97M-V (7%) and CCSD(T) (5%) met our marks. The highest step of one atom's removal didn't predict the measured activation energies of eight whole etches of Si and SiO₂, and missed our mark. Three of those, all by halogens or their atoms, had a stage for which no path to a stable product was found, and the other five were off by 0.8 eV on average (about 80%). These checks, and any counts of repeated searches, are from calculations in our DFT code, another code. The quickest 26 of 28 steps that were searched afresh in both codes had the same sort of outcome, though in one a search found only a part of the path. Their r²SCAN+rVV10 barriers and other energies differed by a mean 0.018 eV (under 2%), and by at most 0.05 eV but for two reaction energies (0.13 and 0.28 eV), whose searches probably found different products. The other 2 weren't compared. RPBE has no dispersion term, so can put a state that dispersion binds, as it does a large adsorbed molecule, far too high. The methods' agreement is therefore also counted without it."], "members": [{"member": "to *N (a back bond)", "note": "Its own record lists a doubt.", "r²SCAN+rVV10": 1.33, "HSE06-D3(BJ)": 1.43, "rev-vdW-DF2": 1.34, "RPBE": 1.6}, {"member": "to *NH (a back bond)", "note": "Its own record lists a doubt. The bond may stay as a dative one, so this is an addition across it.", "r²SCAN+rVV10": 2.25, "HSE06-D3(BJ)": 2.34, "rev-vdW-DF2": 2.19, "RPBE": 2.28}], "agreement": {"margin": 0.03, "all methods but RPBE": {"on_each_member's_sign": {"agree": 2, "disagree": 0}, "on_each_pair's_order": {"agree": 1, "disagree": 0}}, "all methods": {"on_each_member's_sign": {"agree": 2, "disagree": 0}, "on_each_pair's_order": {"agree": 1, "disagree": 0}}, "HSE06-D3(BJ) against r²SCAN+rVV10": {"on_each_member's_sign": {"agree": 2, "disagree": 0}, "on_each_pair's_order": {"agree": 1, "disagree": 0}, "mean_difference": 0.095, "mean_absolute_difference_as_percent_of_the_mean_size": 5.3, "mean_absolute_difference_in_changes_between_members_as_percent_of_their_mean_size": 1.1}, "rev-vdW-DF2 against r²SCAN+rVV10": {"on_each_member's_sign": {"agree": 2, "disagree": 0}, "on_each_pair's_order": {"agree": 1, "disagree": 0}, "mean_difference": -0.025, "mean_absolute_difference_as_percent_of_the_mean_size": 2.0, "mean_absolute_difference_in_changes_between_members_as_percent_of_their_mean_size": 7.6}, "RPBE against r²SCAN+rVV10": {"on_each_member's_sign": {"agree": 2, "disagree": 0}, "on_each_pair's_order": {"agree": 1, "disagree": 0}, "mean_difference": 0.15, "mean_absolute_difference_as_percent_of_the_mean_size": 8.4, "mean_absolute_difference_in_changes_between_members_as_percent_of_their_mean_size": 26.1}}}, {"quantity": "the largest rise on the whole way from the reactants to the products, any desorption included, in eV", "methods_and_checks": ["Plane-wave PAW DFT on slabs in VASP 6.6.1, with no zero-point terms. A learned potential proposed the structures, r²SCAN+rVV10 converged them, and any other method is a single point on those. Where 17 saddles from the same search were set against experiments, mostly for small molecules on silicon and metals, r²SCAN+rVV10's energy from the gas was off by 0.38 eV on average (70% of their mean size), and too low in 16. Against seven measured activation energies of eliminations from silanes, halodisilanes and germanes in the gas, r²SCAN+rVV10 with zero-point terms was off by 0.18 eV on average (8%), and missed our mark on the changes between like reactions (0.28 eV off, or about 100% of their mean size). On those molecules ωB97M-V (7%) and CCSD(T) (5%) met our marks. The highest step of one atom's removal didn't predict the measured activation energies of eight whole etches of Si and SiO₂, and missed our mark. Three of those, all by halogens or their atoms, had a stage for which no path to a stable product was found, and the other five were off by 0.8 eV on average (about 80%). These checks, and any counts of repeated searches, are from calculations in our DFT code, another code. The quickest 26 of 28 steps that were searched afresh in both codes had the same sort of outcome, though in one a search found only a part of the path. Their r²SCAN+rVV10 barriers and other energies differed by a mean 0.018 eV (under 2%), and by at most 0.05 eV but for two reaction energies (0.13 and 0.28 eV), whose searches probably found different products. The other 2 weren't compared. RPBE has no dispersion term, so can put a state that dispersion binds, as it does a large adsorbed molecule, far too high. The methods' agreement is therefore also counted without it."], "members": [{"member": "to *N (a back bond)", "note": "Its own record lists a doubt.", "r²SCAN+rVV10": 1.33, "HSE06-D3(BJ)": 1.43, "rev-vdW-DF2": 1.34, "RPBE": 1.6}, {"member": "to *NH (a back bond)", "note": "Its own record lists a doubt. The bond may stay as a dative one, so this is an addition across it.", "r²SCAN+rVV10": 2.25, "HSE06-D3(BJ)": 2.34, "rev-vdW-DF2": 2.19, "RPBE": 2.28}], "agreement": {"margin": 0.03, "all methods but RPBE": {"on_each_member's_sign": {"agree": 2, "disagree": 0}, "on_each_pair's_order": {"agree": 1, "disagree": 0}}, "all methods": {"on_each_member's_sign": {"agree": 2, "disagree": 0}, "on_each_pair's_order": {"agree": 1, "disagree": 0}}, "HSE06-D3(BJ) against r²SCAN+rVV10": {"on_each_member's_sign": {"agree": 2, "disagree": 0}, "on_each_pair's_order": {"agree": 1, "disagree": 0}, "mean_difference": 0.095, "mean_absolute_difference_as_percent_of_the_mean_size": 5.3, "mean_absolute_difference_in_changes_between_members_as_percent_of_their_mean_size": 1.1}, "rev-vdW-DF2 against r²SCAN+rVV10": {"on_each_member's_sign": {"agree": 2, "disagree": 0}, "on_each_pair's_order": {"agree": 1, "disagree": 0}, "mean_difference": -0.025, "mean_absolute_difference_as_percent_of_the_mean_size": 2.0, "mean_absolute_difference_in_changes_between_members_as_percent_of_their_mean_size": 7.6}, "RPBE against r²SCAN+rVV10": {"on_each_member's_sign": {"agree": 2, "disagree": 0}, "on_each_pair's_order": {"agree": 1, "disagree": 0}, "mean_difference": 0.15, "mean_absolute_difference_as_percent_of_the_mean_size": 8.4, "mean_absolute_difference_in_changes_between_members_as_percent_of_their_mean_size": 26.1}}}, {"quantity": "the saddle's energy from the gas, in eV", "methods_and_checks": ["Plane-wave PAW DFT on slabs in VASP 6.6.1, with no zero-point terms. A learned potential proposed the structures, r²SCAN+rVV10 converged them, and any other method is a single point on those. Where 17 saddles from the same search were set against experiments, mostly for small molecules on silicon and metals, r²SCAN+rVV10's energy from the gas was off by 0.38 eV on average (70% of their mean size), and too low in 16. Against seven measured activation energies of eliminations from silanes, halodisilanes and germanes in the gas, r²SCAN+rVV10 with zero-point terms was off by 0.18 eV on average (8%), and missed our mark on the changes between like reactions (0.28 eV off, or about 100% of their mean size). On those molecules ωB97M-V (7%) and CCSD(T) (5%) met our marks. The highest step of one atom's removal didn't predict the measured activation energies of eight whole etches of Si and SiO₂, and missed our mark. Three of those, all by halogens or their atoms, had a stage for which no path to a stable product was found, and the other five were off by 0.8 eV on average (about 80%). These checks, and any counts of repeated searches, are from calculations in our DFT code, another code. The quickest 26 of 28 steps that were searched afresh in both codes had the same sort of outcome, though in one a search found only a part of the path. Their r²SCAN+rVV10 barriers and other energies differed by a mean 0.018 eV (under 2%), and by at most 0.05 eV but for two reaction energies (0.13 and 0.28 eV), whose searches probably found different products. The other 2 weren't compared. RPBE has no dispersion term, so can put a state that dispersion binds, as it does a large adsorbed molecule, far too high. The methods' agreement is therefore also counted without it."], "members": [{"member": "to *N (a back bond)", "note": "Its own record lists a doubt.", "r²SCAN+rVV10": 0.59, "HSE06-D3(BJ)": 0.73, "rev-vdW-DF2": 0.62, "RPBE": 1.26}, {"member": "to *NH (a back bond)", "note": "Its own record lists a doubt. The bond may stay as a dative one, so this is an addition across it.", "r²SCAN+rVV10": 1.54, "HSE06-D3(BJ)": 1.67, "rev-vdW-DF2": 1.55, "RPBE": 2.06}], "agreement": {"margin": 0.03, "all methods but RPBE": {"on_each_member's_sign": {"agree": 2, "disagree": 0}, "on_each_pair's_order": {"agree": 1, "disagree": 0}}, "all methods": {"on_each_member's_sign": {"agree": 2, "disagree": 0}, "on_each_pair's_order": {"agree": 1, "disagree": 0}}, "HSE06-D3(BJ) against r²SCAN+rVV10": {"on_each_member's_sign": {"agree": 2, "disagree": 0}, "on_each_pair's_order": {"agree": 1, "disagree": 0}, "mean_difference": 0.135, "mean_absolute_difference_as_percent_of_the_mean_size": 12.7, "mean_absolute_difference_in_changes_between_members_as_percent_of_their_mean_size": 1.1}, "rev-vdW-DF2 against r²SCAN+rVV10": {"on_each_member's_sign": {"agree": 2, "disagree": 0}, "on_each_pair's_order": {"agree": 1, "disagree": 0}, "mean_difference": 0.02, "mean_absolute_difference_as_percent_of_the_mean_size": 1.9, "mean_absolute_difference_in_changes_between_members_as_percent_of_their_mean_size": 2.1}, "RPBE against r²SCAN+rVV10": {"on_each_member's_sign": {"agree": 2, "disagree": 0}, "on_each_pair's_order": {"agree": 1, "disagree": 0}, "mean_difference": 0.595, "mean_absolute_difference_as_percent_of_the_mean_size": 55.9, "mean_absolute_difference_in_changes_between_members_as_percent_of_their_mean_size": 15.8}}}, {"quantity": "the adsorption energy, in eV", "methods_and_checks": ["Plane-wave PAW DFT on slabs in VASP 6.6.1, with no zero-point terms. A learned potential proposed the structures, r²SCAN+rVV10 converged them, and any other method is a single point on those. Where 17 saddles from the same search were set against experiments, mostly for small molecules on silicon and metals, r²SCAN+rVV10's energy from the gas was off by 0.38 eV on average (70% of their mean size), and too low in 16. Against seven measured activation energies of eliminations from silanes, halodisilanes and germanes in the gas, r²SCAN+rVV10 with zero-point terms was off by 0.18 eV on average (8%), and missed our mark on the changes between like reactions (0.28 eV off, or about 100% of their mean size). On those molecules ωB97M-V (7%) and CCSD(T) (5%) met our marks. The highest step of one atom's removal didn't predict the measured activation energies of eight whole etches of Si and SiO₂, and missed our mark. Three of those, all by halogens or their atoms, had a stage for which no path to a stable product was found, and the other five were off by 0.8 eV on average (about 80%). These checks, and any counts of repeated searches, are from calculations in our DFT code, another code. The quickest 26 of 28 steps that were searched afresh in both codes had the same sort of outcome, though in one a search found only a part of the path. Their r²SCAN+rVV10 barriers and other energies differed by a mean 0.018 eV (under 2%), and by at most 0.05 eV but for two reaction energies (0.13 and 0.28 eV), whose searches probably found different products. The other 2 weren't compared. RPBE has no dispersion term, so can put a state that dispersion binds, as it does a large adsorbed molecule, far too high. The methods' agreement is therefore also counted without it."], "members": [{"member": "to *N (a back bond)", "note": "Its own record lists a doubt.", "r²SCAN+rVV10": -0.74, "HSE06-D3(BJ)": -0.7, "rev-vdW-DF2": -0.72, "RPBE": -0.34}, {"member": "to *NH (a back bond)", "note": "Its own record lists a doubt. The bond may stay as a dative one, so this is an addition across it.", "r²SCAN+rVV10": -0.71, "HSE06-D3(BJ)": -0.67, "rev-vdW-DF2": -0.65, "RPBE": -0.22}], "agreement": {"margin": 0.03, "all methods but RPBE": {"on_each_member's_sign": {"agree": 2, "disagree": 0}, "on_each_pair's_order": {"agree": 0, "disagree": 0, "too_close_to_tell": 1}}, "all methods": {"on_each_member's_sign": {"agree": 2, "disagree": 0}, "on_each_pair's_order": {"agree": 0, "disagree": 0, "too_close_to_tell": 1}}, "HSE06-D3(BJ) against r²SCAN+rVV10": {"on_each_member's_sign": {"agree": 2, "disagree": 0}, "on_each_pair's_order": {"agree": 0, "disagree": 0, "too_close_to_tell": 1}, "mean_difference": 0.04, "mean_absolute_difference_as_percent_of_the_mean_size": 5.5, "mean_absolute_difference_in_changes_between_members_as_percent_of_their_mean_size": 0.0}, "rev-vdW-DF2 against r²SCAN+rVV10": {"on_each_member's_sign": {"agree": 2, "disagree": 0}, "on_each_pair's_order": {"agree": 0, "disagree": 0, "too_close_to_tell": 1}, "mean_difference": 0.04, "mean_absolute_difference_as_percent_of_the_mean_size": 5.5, "mean_absolute_difference_in_changes_between_members_as_percent_of_their_mean_size": 133.3}, "RPBE against r²SCAN+rVV10": {"on_each_member's_sign": {"agree": 2, "disagree": 0}, "on_each_pair's_order": {"agree": 0, "disagree": 0, "too_close_to_tell": 1}, "mean_difference": 0.445, "mean_absolute_difference_as_percent_of_the_mean_size": 61.4, "mean_absolute_difference_in_changes_between_members_as_percent_of_their_mean_size": 300.0}}}]}